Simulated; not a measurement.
{"formula": "Ca3Rh6As5", "space_group": "Pmmn", "property": "electric field gradients and quadrupole couplings", "method": {"name": "r²SCAN", "program": "dft", "known_error": "In our tests on 74 crystals, 83 quadrupole couplings of various elements lay typically 10% from the measured ones, and within 25% four times in five, though small ones can be far off."}, "notes": ["The gradients are for atoms at rest. Vzz is the tensor's principal value of largest size. A coupling is the size of eQVzz/h, for the isotope's tabulated quadrupole moment Q (Stone, IAEA, INDC(NDS)-0833, 2021). A site's number counts its element's sites in the structure's order."], "caution": "Some of these results are doubtful; see the notes after them.", "values": {"sites": {"Ca1": {"Vzz_1e21_V_per_m2": -2.45, "asymmetry": 0.34, "isotope": "43Ca", "quadrupole_coupling_size_MHz": 2.42, "highest_NQR_line_MHz": 0.513}, "Ca2": {"Vzz_1e21_V_per_m2": -1.02, "asymmetry": 0.6, "isotope": "43Ca", "quadrupole_coupling_size_MHz": 1.0, "highest_NQR_line_MHz": 0.207}, "Rh1": {"Vzz_1e21_V_per_m2": 3.72, "asymmetry": 0.74}, "Rh2": {"Vzz_1e21_V_per_m2": -1.14, "asymmetry": 0.75}, "Rh3": {"Vzz_1e21_V_per_m2": -2.05, "asymmetry": 0.04}, "Rh4": {"Vzz_1e21_V_per_m2": 1.38, "asymmetry": 0.17}, "As1": {"Vzz_1e21_V_per_m2": -3.52, "asymmetry": 0.21, "Vzz_axis": "along c", "isotope": "75As", "quadrupole_coupling_size_MHz": 26.4, "highest_NQR_line_MHz": 13.3}, "As2": {"Vzz_1e21_V_per_m2": 9.33, "asymmetry": 0.11, "Vzz_axis": "at 76° to its shortest bond (to Rh)", "isotope": "75As", "quadrupole_coupling_size_MHz": 70.1, "highest_NQR_line_MHz": 35.1}, "As3": {"Vzz_1e21_V_per_m2": 5.03, "asymmetry": 0.9, "Vzz_axis": "at 88° to its shortest bond (to Rh)", "isotope": "75As", "quadrupole_coupling_size_MHz": 37.8, "highest_NQR_line_MHz": 21.3}}}, "structure": {"origin_choice": 2, "cell": {"a": 3.979, "b": 12.516, "c": 9.993}, "sites": [["Ca", "2a", 0.25, 0.25, 0.2387], ["Ca", "4e", 0.25, 0.5959, 0.2494], ["Rh", "2b", 0.25, 0.75, 0.0076], ["Rh", "2b", 0.25, 0.75, 0.5214], ["Rh", "4e", 0.25, 0.0822, 0.4899], ["Rh", "4e", 0.25, 0.549, 0.8992], ["As", "2a", 0.25, 0.25, 0.6202], ["As", "4e", 0.25, 0.1296, 0.9824], ["As", "4e", 0.25, 0.575, 0.6547]], "relaxed_in": "r²SCAN", "starting_structure": "a calculated one from the Alexandria database"}, "ground_state": {"method": "r²SCAN", "program": "dft", "energy_above_hull_meV_per_atom": 17, "magnetic_order": "none"}, "notes_on_the_results": {"notes": ["By Löwdin's projections, As1's p orbital along the axis of Vzz holds 1.26 electrons, and the two across it 1.22 each on average; As2's p orbital along the axis of Vzz holds 1.15 electrons, and the two across it 1.23 each on average; As3's p orbital along the axis of Vzz holds 1.19 electrons, and the two across it 1.20 each on average. These counts move charge from anions to cations, so they compare only between sites with like neighbours, and to about 0.03 electron. In our tests an imbalance of under 0.2 electron followed the gradient poorly.", "At Ca1, Ca2, Rh1, Rh2, Rh3 and Rh4, a coarser mesh of k-points may change the gradient by up to a quarter, or by 0.04 × 10²¹ V/m² where it is small.", "Where the asymmetry is near 1, Vzz's sign and axis say little."]}, "run_times": {"this_property": ["r²SCAN single point with electric field gradients, 2 runs (28 atoms): 34 s (126 k-points) and 60 s (216 k-points) on 16 vCPUs (Intel Xeon).", "r²SCAN single point (28 atoms, 180 k-points): 89 s on 16 vCPUs (Intel Xeon).", "Together these used 49 vCPU-minutes."]}}